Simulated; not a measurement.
{"subject": "A step of wet etching: the Ge–O bond of Ge(OH)₃–OSiH₃, attacked in water by H₃O⁺ (hydrolysis), with 1 further water molecule", "context": "The cluster is a free molecule that stands for one site of SiGe's oxide, with no lattice to hold it. The etchant is met in acid baths. Clusters and etchants are crossed systematically, so this needn't be a workable etch, and one step's rate isn't a film's etch rate.", "cluster_smiles": "[OH][Ge:1]([OH])([OH])[O:2][SiH3]", "etchant_smiles": "[OH3+:3]", "numbered_atoms": "1 is the centre, 2 leaves it, and 3 or an atom like it attacks. Protons on N, O, S and halogens are free to move, so the names are of the starting forms.", "total_charge": 1, "method": {"search": "A learned potential (OrbMol-v2), with a correction for the solvent that we fitted to DFT, searched at random for the complexes, intermediates and saddles, with protons passing directly or by way of the other molecules. It kept only paths on which the named etchant breaks the named bond, though a water may bind the centre too, and which leave the cluster's other bonds whole. So an attack by another of the molecules, on another bond or on a capping group may be faster. Most of that search ran on a quicker network that we taught to copy the potential, which then refined the lowest. All structures are closed shells, so no path by way of radicals, or of the solid's own electrons and holes, was searched.", "structures_and_vibrations": "B3LYP-D4 in PySCF, in a C-PCM continuum of water with SMD's radii (but at least 2 Å for metals), then converged the lowest candidates, followed each saddle downhill to both its ends by relaxations in short steps, and gave the vibrations, by differences of its forces. Its basis is def2-SVP on H to F, and def2-TZVP on heavier atoms without the main groups' f functions, with diffuse functions on N, chalcogens and halogens. Every structure, vibration and energy here is from DFT or beyond. ", "energies": "Final energies are single points by PySCF, in the def2-TZVPD basis with density fitting, in SMD's continuum of water at 25 °C, with SMD18's radii for Br and I and at least 2 Å for each metal. Elements past Kr have def2's scalar-relativistic core potentials, and there is no other relativity, no spin–orbit coupling and no counterpoise correction. The second continuum is C-PCM, with 1.2 times the van der Waals radii (1.32 Å for H, and at least 2.4 Å for metals) and no surface tensions. The values in a vacuum are on the same structures. There most ions with two or more negative charges don't bind their last electrons, which only the basis holds in. CCSD(T) is a composite estimate of its basis limit in a vacuum, with ωB97M-V's solvation energy added: Hartree–Fock in quadruple zeta, MP2's correlation extrapolated from triple and quadruple zeta (both by PySCF), and Psi4's DLPNO-CCSD(T) less its local MP2 in triple zeta, with its normal cut-offs, but for a tight one on pairs and looser ones on triples. The bases are jun-cc-pV(n+d)Z for H, B to F and Al to Cl, cc-pwCVnZ for the d block, and aug-cc-pwCVnZ less its highest diffuse shell for the heavier p block, with core potentials from Cu on. The d block's outer cores and the heavier p block's d shells are correlated, and other cores are frozen. On 14 small reactions of ours, the local approximation was 0.014 eV (0.6% of their mean size) from canonical CCSD(T) on average, and at most 0.04 eV (3%), and bound every complex a little too weakly.", "charges_and_bond_orders": "Charges, Wiberg's bond orders (both in intrinsic atomic orbitals) and frontier levels are ωB97M-V's in SMD. Atoms are numbered by their lines in that point's own structure, and angles are in degrees.", "free_energies": "A free energy adds to each method's energy the zero-point and thermal terms of a rigid rotor and harmonic oscillator, with Grimme's free-rotor entropy for soft modes, at 1 mol/L. Each state is the lowest arrangement that was found for it, with no symmetry number or entropy of conformers, so values are for one bond. Changes of conformer and of hydrogen bonds, the moves of protons away from an intermediate's centre or within the reactants' and products' complexes, and a metal's uptake of water are all taken to be fast.", "barriers_and_rates": "The barrier is the largest rise in free energy along the path, from the separate reactants, their complex, or any intermediate that is reached before that rise's top. B3LYP-D4, with estimated thermal terms, judges which minima off the path are so reached. But where such a minimum seemed deep enough to raise the barrier, and its way in lay within about 30 kJ/mol of that top, ωB97M-V at 25 °C settles it for all methods. Every method's barrier is along the path that is lowest by ωB97M-V, which needn't be its own lowest. Rates are Eyring's, with no tunnelling or recrossing. The continuum is that of pure water at 25 °C at every temperature, which is a rough stand-in for a hot or concentrated bath, and its own entropy is counted in the energy. Bringing molecules together costs a gas's entropy here, so a barrier from the separate reactants probably grows too fast with temperature, by roughly 15 kJ/mol in 100 K, and these rates give no reliable activation energy."}, "known_errors": "These calculations missed their check against measurements, in every method. On 31 measured rates of molecules in water, ωB97M-V's barriers are 13 kJ/mol (17%) off on average, which is over a hundredfold in rate. It orders 49 of 53 clearly different pairs of molecules' rates rightly, but its differences are about as far off as the measured ones are large. Against 19 etch rates of Si, Ge and their compounds, each taken as one site's barrier, it's 27 kJ/mol (30%) off, and orders only 16 of 21 clear pairs rightly, so it doesn't predict selectivities. Its 22 activation energies are 30 kJ/mol (51%) too low on average. No molecule tested an oxidation, fluoride's attack on Si, or any bond of Si or Ge but Si–O, and nothing tested HfO₂, ZrO₂, a low-k film or any III–V compound but AlN. The continuum alone hydrates a small ion too weakly, so with few waters the separate reactants lie too high, by tens of kJ/mol where there are none, and the levels above them are too low. The barrier can still be much higher, with so little water to carry a proton or hydrate the group that leaves. Water's own path also runs in such a bath, so a barrier above water's doesn't mean that this etchant slows the step. In our own tests, three new searches in place of the one, with an earlier and less thorough way of following them up, moved 102 barriers by 4 kJ/mol (6%) on average, 13 of them by over 10, and by at most 26. Converging and vibrating the structures again in a triple-zeta basis on every atom moved 21 smaller cases' barriers by 1.2 kJ/mol (1.4%) on average, and by at most 4. The forces leave out the grid's response. Adding it, on a finer grid, moved 34 structures' free energies by 0.3 kJ/mol on average (0.4% of a typical barrier), and by at most 3.", "separate_reactants": {"about": "The zero of every level is the cluster alone at 1 mol/L, and the etchant together with its waters at 1 mol/L, each in the continuum.", "cluster": {"centre": "Ge2", "centre's_charge": 1.8, "centre's_neighbours": [{"atoms": "Ge2–O5", "group": "O(Si), which leaves", "length_ang": 1.762, "bond_order": 0.74, "charge": -0.98, "hydrogen_bonds_accepted": 0}, {"atoms": "Ge2–O1", "group": "OH", "length_ang": 1.772, "bond_order": 0.78, "charge": -0.86, "hydrogen_bonds_accepted": 0, "angle_from_the_leaving_atom": 102}, {"atoms": "Ge2–O3", "group": "OH", "length_ang": 1.771, "bond_order": 0.78, "charge": -0.87, "hydrogen_bonds_accepted": 0, "angle_from_the_leaving_atom": 113}, {"atoms": "Ge2–O4", "group": "OH", "length_ang": 1.771, "bond_order": 0.78, "charge": -0.87, "hydrogen_bonds_accepted": 0, "angle_from_the_leaving_atom": 112}], "highest_filled_eV": -11.138, "lowest_empty_eV": 0.47, "imaginary_modes_counted_as_real_per_cm": ["2i"]}, "etchant_with_its_waters": {"molecules": "H₃O⁺ + H₂O", "highest_filled_eV": -13.067}}, "mechanism": "associative: the centre takes a new group, and the bond breaks afterwards", "lowest_path_found": [{"point": "the reactants' complex", "molecules": "GeSiH₆O₄ + H₃O⁺ + H₂O", "free_energy_at_25_C_kJ_per_mol": {"ωB97M-V": 24.3, "PBE0-D3(BJ)": 18.2, "r²SCAN-D4": 21.6, "LC-ωPBE-D3(BJ)": 24.5, "CCSD(T)": 25.6, "ωB97M-V in C-PCM": 29.5}, "energy_without_thermal_terms_by_ωB97M-V_kJ_per_mol": -40.0, "centre": "Ge2", "centre's_charge": 1.82, "centre's_neighbours": [{"atoms": "Ge2–O5", "group": "O(Si), which leaves", "length_ang": 1.754, "bond_order": 0.76, "charge": -0.97, "hydrogen_bonds_accepted": 0}, {"atoms": "Ge2–O1", "group": "OH", "length_ang": 1.787, "bond_order": 0.73, "charge": -0.81, "hydrogen_bonds_accepted": 1, "angle_from_the_leaving_atom": 111}, {"atoms": "Ge2–O3", "group": "OH", "length_ang": 1.777, "bond_order": 0.76, "charge": -0.83, "hydrogen_bonds_accepted": 1, "angle_from_the_leaving_atom": 112}, {"atoms": "Ge2–O4", "group": "OH", "length_ang": 1.761, "bond_order": 0.82, "charge": -0.85, "hydrogen_bonds_accepted": 0, "angle_from_the_leaving_atom": 104}]}, {"point": "saddle 1", "what": "Between the two ends of its descents, Ge2–O7 forms and H16 moves from O4 to O8.", "unstable_mode_per_cm": "43i", "that_mode_mostly_changes": ["Ge2–O7"], "free_energy_at_25_C_kJ_per_mol": {"ωB97M-V": 49.0, "PBE0-D3(BJ)": 53.7, "r²SCAN-D4": 49.6, "LC-ωPBE-D3(BJ)": 55.3, "CCSD(T)": 54.0, "ωB97M-V in C-PCM": 47.9}, "energy_without_thermal_terms_by_ωB97M-V_kJ_per_mol": -12.1, "note": "By ωB97M-V, with the thermal terms, it lies under a neighbouring minimum, and so is no barrier from that side.", "centre": "Ge2", "centre's_charge": 1.77, "centre's_neighbours": [{"atoms": "Ge2–O5", "group": "O(Si), which leaves", "length_ang": 1.789, "bond_order": 0.69, "charge": -0.99, "hydrogen_bonds_accepted": 0}, {"atoms": "Ge2–O1", "group": "OH", "length_ang": 1.771, "bond_order": 0.79, "charge": -0.85, "hydrogen_bonds_accepted": 0, "angle_from_the_leaving_atom": 99}, {"atoms": "Ge2–O3", "group": "OH", "length_ang": 1.77, "bond_order": 0.79, "charge": -0.85, "hydrogen_bonds_accepted": 0, "angle_from_the_leaving_atom": 100}, {"atoms": "Ge2–O4", "group": "OH", "length_ang": 1.812, "bond_order": 0.66, "charge": -0.77, "hydrogen_bonds_accepted": 1, "angle_from_the_leaving_atom": 95}, {"atoms": "Ge2–O7", "group": "OH₂", "length_ang": 2.437, "bond_order": 0.18, "charge": -0.73, "hydrogen_bonds_accepted": 0, "angle_from_the_leaving_atom": 174}], "other_changing_bonds": [{"atoms": "O4–H16", "length_ang": 1.378, "bond_order": 0.27}, {"atoms": "O8–H16", "length_ang": 1.086, "bond_order": 0.55}]}, {"point": "intermediate 1", "what": "an adduct", "molecules": "GeSiH₈O₅ + H₃O⁺", "free_energy_at_25_C_kJ_per_mol": {"ωB97M-V": 57.8, "PBE0-D3(BJ)": 62.6, "r²SCAN-D4": 57.6, "LC-ωPBE-D3(BJ)": 64.9, "CCSD(T)": 65.0, "ωB97M-V in C-PCM": 54.4}, "energy_without_thermal_terms_by_ωB97M-V_kJ_per_mol": -14.0, "centre": "Ge2", "centre's_charge": 1.75, "centre's_neighbours": [{"atoms": "Ge2–O5", "group": "O(Si), which leaves", "length_ang": 1.856, "bond_order": 0.59, "charge": -0.95, "hydrogen_bonds_accepted": 1}, {"atoms": "Ge2–O1", "group": "OH", "length_ang": 1.8, "bond_order": 0.71, "charge": -0.82, "hydrogen_bonds_accepted": 1, "angle_from_the_leaving_atom": 93}, {"atoms": "Ge2–O3", "group": "OH", "length_ang": 1.78, "bond_order": 0.77, "charge": -0.86, "hydrogen_bonds_accepted": 0, "angle_from_the_leaving_atom": 100}, {"atoms": "Ge2–O4", "group": "OH", "length_ang": 1.777, "bond_order": 0.78, "charge": -0.85, "hydrogen_bonds_accepted": 0, "angle_from_the_leaving_atom": 94}, {"atoms": "Ge2–O8", "group": "OH₂", "length_ang": 2.183, "bond_order": 0.29, "charge": -0.68, "hydrogen_bonds_accepted": 0, "angle_from_the_leaving_atom": 176}]}, {"point": "saddle 2", "what": "Between the two ends of its descents, H15 moves from O7 to O5.", "unstable_mode_per_cm": "426i", "that_mode_mostly_changes": ["O5–H15", "O7–H15"], "free_energy_at_25_C_kJ_per_mol": {"ωB97M-V": 47.2, "PBE0-D3(BJ)": 50.6, "r²SCAN-D4": 44.8, "LC-ωPBE-D3(BJ)": 52.6, "CCSD(T)": 55.8, "ωB97M-V in C-PCM": 41.4}, "energy_without_thermal_terms_by_ωB97M-V_kJ_per_mol": -14.3, "note": "By ωB97M-V, with the thermal terms, it lies under a neighbouring minimum, and so is no barrier from that side.", "centre": "Ge2", "centre's_charge": 1.76, "centre's_neighbours": [{"atoms": "Ge2–O5", "group": "O(Si), which leaves", "length_ang": 1.903, "bond_order": 0.51, "charge": -0.89, "hydrogen_bonds_accepted": 1}, {"atoms": "Ge2–O1", "group": "OH", "length_ang": 1.785, "bond_order": 0.75, "charge": -0.85, "hydrogen_bonds_accepted": 1, "angle_from_the_leaving_atom": 91}, {"atoms": "Ge2–O3", "group": "OH", "length_ang": 1.779, "bond_order": 0.77, "charge": -0.86, "hydrogen_bonds_accepted": 0, "angle_from_the_leaving_atom": 97}, {"atoms": "Ge2–O4", "group": "OH", "length_ang": 1.777, "bond_order": 0.77, "charge": -0.85, "hydrogen_bonds_accepted": 0, "angle_from_the_leaving_atom": 91}, {"atoms": "Ge2–O8", "group": "OH₂", "length_ang": 2.125, "bond_order": 0.32, "charge": -0.67, "hydrogen_bonds_accepted": 0, "angle_from_the_leaving_atom": 178}], "other_changing_bonds": [{"atoms": "O5–H15", "length_ang": 1.236, "bond_order": 0.38}, {"atoms": "O7–H15", "length_ang": 1.182, "bond_order": 0.44}]}, {"point": "intermediate 2", "what": "an adduct", "molecules": "GeSiH₉O₅⁺ + H₂O", "free_energy_at_25_C_kJ_per_mol": {"ωB97M-V": 41.2, "PBE0-D3(BJ)": 47.3, "r²SCAN-D4": 44.1, "LC-ωPBE-D3(BJ)": 46.9, "CCSD(T)": 48.0, "ωB97M-V in C-PCM": 34.8}, "energy_without_thermal_terms_by_ωB97M-V_kJ_per_mol": -21.0, "centre": "Ge2", "centre's_charge": 1.76, "centre's_neighbours": [{"atoms": "Ge2–O5", "group": "OH(Si), which leaves", "length_ang": 1.95, "bond_order": 0.45, "charge": -0.82, "hydrogen_bonds_accepted": 0}, {"atoms": "Ge2–O1", "group": "OH", "length_ang": 1.774, "bond_order": 0.77, "charge": -0.85, "hydrogen_bonds_accepted": 0, "angle_from_the_leaving_atom": 88}, {"atoms": "Ge2–O3", "group": "OH", "length_ang": 1.776, "bond_order": 0.77, "charge": -0.86, "hydrogen_bonds_accepted": 0, "angle_from_the_leaving_atom": 96}, {"atoms": "Ge2–O4", "group": "OH", "length_ang": 1.773, "bond_order": 0.78, "charge": -0.86, "hydrogen_bonds_accepted": 0, "angle_from_the_leaving_atom": 90}, {"atoms": "Ge2–O7", "group": "OH₂", "length_ang": 2.083, "bond_order": 0.35, "charge": -0.66, "hydrogen_bonds_accepted": 0, "angle_from_the_leaving_atom": 176}]}, {"point": "saddle 3", "what": "Between the two ends of its descents, Ge2–O5 breaks and H18 moves from O1 to O7.", "unstable_mode_per_cm": "39i", "that_mode_mostly_changes": ["Ge2–O5", "O1–H18"], "free_energy_at_25_C_kJ_per_mol": {"ωB97M-V": 50.3, "PBE0-D3(BJ)": 52.4, "r²SCAN-D4": 50.8, "LC-ωPBE-D3(BJ)": 53.6, "CCSD(T)": 55.0, "ωB97M-V in C-PCM": 47.3}, "energy_without_thermal_terms_by_ωB97M-V_kJ_per_mol": 0.0, "centre": "Ge2", "centre's_charge": 1.8, "centre's_neighbours": [{"atoms": "Ge2–O5", "group": "OH(Si), which leaves", "length_ang": 2.722, "bond_order": 0.08, "charge": -0.87, "hydrogen_bonds_accepted": 0}, {"atoms": "Ge2–O1", "group": "OH", "length_ang": 1.822, "bond_order": 0.64, "charge": -0.76, "hydrogen_bonds_accepted": 1, "angle_from_the_leaving_atom": 170}, {"atoms": "Ge2–O3", "group": "OH", "length_ang": 1.77, "bond_order": 0.78, "charge": -0.85, "hydrogen_bonds_accepted": 0, "angle_from_the_leaving_atom": 80}, {"atoms": "Ge2–O4", "group": "OH", "length_ang": 1.764, "bond_order": 0.8, "charge": -0.85, "hydrogen_bonds_accepted": 0, "angle_from_the_leaving_atom": 80}, {"atoms": "Ge2–O8", "group": "OH", "length_ang": 1.766, "bond_order": 0.8, "charge": -0.86, "hydrogen_bonds_accepted": 0, "angle_from_the_leaving_atom": 74}], "other_changing_bonds": [{"atoms": "O1–H18", "length_ang": 1.286, "bond_order": 0.34}, {"atoms": "O7–H18", "length_ang": 1.136, "bond_order": 0.48}], "other_imaginary_modes_counted_as_real_per_cm": ["15i"]}, {"point": "the products' complex", "molecules": "GeH₄O₄ + SiH₄O + H₃O⁺", "free_energy_at_25_C_kJ_per_mol": {"ωB97M-V": 40.6, "PBE0-D3(BJ)": 34.7, "r²SCAN-D4": 38.5, "LC-ωPBE-D3(BJ)": 41.8, "CCSD(T)": 40.0, "ωB97M-V in C-PCM": 47.8}, "energy_without_thermal_terms_by_ωB97M-V_kJ_per_mol": -23.6, "centre": "Ge2", "centre's_charge": 1.82, "centre's_neighbours": [{"atoms": "Ge2–O5", "group": "OH(Si), which leaves", "length_ang": 3.697, "bond_order": 0, "charge": -0.86, "hydrogen_bonds_accepted": 1}, {"atoms": "Ge2–O1", "group": "OH", "length_ang": 1.782, "bond_order": 0.74, "charge": -0.82, "hydrogen_bonds_accepted": 1}, {"atoms": "Ge2–O3", "group": "OH", "length_ang": 1.764, "bond_order": 0.8, "charge": -0.85, "hydrogen_bonds_accepted": 0}, {"atoms": "Ge2–O4", "group": "OH", "length_ang": 1.762, "bond_order": 0.82, "charge": -0.85, "hydrogen_bonds_accepted": 0}, {"atoms": "Ge2–O8", "group": "OH", "length_ang": 1.792, "bond_order": 0.71, "charge": -0.81, "hydrogen_bonds_accepted": 1}]}], "barrier": {"at_25_C_kJ_per_mol": {"ωB97M-V": 57.8, "PBE0-D3(BJ)": 62.6, "r²SCAN-D4": 57.6, "LC-ωPBE-D3(BJ)": 64.9, "CCSD(T)": 65.0, "ωB97M-V in C-PCM": 54.4}, "range_over_the_methods_kJ_per_mol": 10.6, "that_range_as_percent_of_ωB97M-V's_barrier": 18, "by_ωB97M-V_it_runs": "from the separate reactants to intermediate 1", "its_parts_by_ωB97M-V_kJ_per_mol": {"energy_in_a_vacuum": -92.0, "the_continuum": 78.0, "zero_point_energy": 21.0, "thermal_enthalpy": -2.6, "minus_T_times_entropy": 53.5}, "the_same_rise_by_the_structures'_B3LYP-D4_kJ_per_mol": 58.7}, "rates": [{"celsius": 25, "barrier_by_ωB97M-V_kJ_per_mol": 57.8, "log10_of_the_rate_per_second_with_1_mol_per_L_of_etchant": {"ωB97M-V": 2.7, "PBE0-D3(BJ)": 1.8, "r²SCAN-D4": 2.7, "LC-ωPBE-D3(BJ)": 1.4, "CCSD(T)": 1.4, "ωB97M-V in C-PCM": 3.3}, "log10_of_the_dilute_rate_constant_from_the_separate_reactants_by_ωB97M-V_L_per_mol_s": 2.7}, {"celsius": 80, "barrier_by_ωB97M-V_kJ_per_mol": 67.5, "log10_of_the_rate_per_second_with_1_mol_per_L_of_etchant": {"ωB97M-V": 2.9, "PBE0-D3(BJ)": 2.2, "r²SCAN-D4": 2.9, "LC-ωPBE-D3(BJ)": 1.8, "CCSD(T)": 1.8, "ωB97M-V in C-PCM": 3.4}}, {"celsius": 160, "barrier_by_ωB97M-V_kJ_per_mol": 81.5, "log10_of_the_rate_per_second_with_1_mol_per_L_of_etchant": {"ωB97M-V": 3.1, "PBE0-D3(BJ)": 2.5, "r²SCAN-D4": 3.2, "LC-ωPBE-D3(BJ)": 2.3, "CCSD(T)": 2.3, "ωB97M-V in C-PCM": 3.5}}], "net_reaction": {"about": "That bond's reaction with the neutral reagent, between separate molecules in the continuum with no explicit water, each at 1 mol/L but for water, which is pure. Against eight measured equilibria, ωB97M-V's net reactions are 28 kJ/mol (109%) too favourable for the four in which HF replaces a borate's OH, and 6 (47%) off on average for the rest.", "smiles": "O + [OH][Ge]([OH])([OH])[O][SiH3] >> O[SiH3] + [OH][Ge]([OH])([OH])[OH]", "free_energy_at_25_C_kJ_per_mol": {"ωB97M-V": 0.3, "PBE0-D3(BJ)": 0.3, "r²SCAN-D4": -0.8, "LC-ωPBE-D3(BJ)": 1.9, "CCSD(T)": 1.5, "ωB97M-V in C-PCM": 1.9}, "energy_without_thermal_terms_by_ωB97M-V_kJ_per_mol": 11.6}, "other_saddles_or_held_points": {"about": "These are the structures' own B3LYP-D4 energies, with no thermal terms, above the reactants' complex. None is on the paths above.", "list": [{"between": ["the reactants' complex", "an adduct"], "is_a_saddle": true, "energy_kJ_per_mol": 38.4, "changing_bonds_ang": ["Ge–O 2.39", "O–H 1.21"]}]}, "starts_in_the_search": 9361, "series": ["Ge–OSiH₃, with OH or F on the centre, in which what changes is the number of F groups on the centre", "Ge(OH)₃–OSiH₃ with each etchant"], "structures_ang": {"the separate cluster": ["O 1.865 -1.162 -1.121", "Ge 0.266 -0.451 -0.840", "O -0.191 0.815 -1.991", "O -1.086 -1.580 -1.021", "O 0.420 0.152 0.808", "Si -0.483 0.978 1.921", "H 1.944 -1.561 -2.004", "H 0.478 1.516 -2.065", "H -0.996 -2.368 -0.460", "H -0.630 2.396 1.510", "H 0.240 0.899 3.210", "H -1.827 0.366 2.054"], "the reactants' complex": ["O -0.365 -1.476 -1.071", "Ge -0.242 -1.380 0.709", "O 1.460 -0.904 0.891", "O -0.706 -2.856 1.552", "O -1.335 -0.170 1.356", "Si -1.742 1.415 1.089", "O 0.470 0.655 -2.313", "O 1.965 1.401 -0.506", "H -1.219 -1.821 -1.385", "H 1.770 -0.936 1.812", "H -0.155 -3.621 1.314", "H -2.743 1.776 2.117", "H -2.320 1.571 -0.267", "H -0.543 2.279 1.215", "H 1.148 1.042 -1.553", "H 0.103 -0.207 -1.926", "H 0.983 0.431 -3.111", "H 1.877 0.634 0.114", "H 1.593 2.166 -0.036"], "saddle 1": ["O -1.733 0.885 -0.739", "Ge -0.570 -0.244 -0.026", "O -1.033 -1.287 1.327", "O 0.723 -0.885 -1.124", "O 0.491 0.921 0.822", "Si 0.281 2.438 1.438", "O -1.812 -1.907 -1.305", "O 2.922 -0.226 -0.263", "H -2.445 0.438 -1.223", "H -1.540 -2.069 1.058", "H 0.567 -1.780 -1.472", "H 1.459 2.726 2.290", "H 0.202 3.444 0.351", "H -0.957 2.510 2.255", "H -1.838 -1.736 -2.261", "H 2.005 -0.610 -0.700", "H -2.741 -2.019 -1.043", "H 3.416 -0.958 0.155", "H 2.603 0.360 0.458"], "intermediate 1": ["O 0.125 1.063 1.451", "Ge -0.718 0.007 0.261", "O -1.842 0.765 -0.894", "O -0.806 -1.740 0.576", "O 0.787 -0.126 -0.817", "Si 1.258 -1.357 -1.835", "O 2.199 1.728 0.143", "O -2.436 0.291 1.578", "H -0.475 1.551 2.038", "H -1.402 0.923 -1.744", "H -1.596 -2.003 1.074", "H 0.091 -1.853 -2.601", "H 1.863 -2.472 -1.070", "H 2.266 -0.782 -2.755", "H 1.805 0.953 -0.422", "H 1.517 1.710 0.897", "H 3.064 1.449 0.501", "H -3.293 0.060 1.179", "H -2.407 -0.166 2.437"], "saddle 2": ["O 0.245 0.822 1.651", "Ge -0.708 -0.014 0.394", "O -1.721 0.952 -0.704", "O -0.867 -1.783 0.429", "O 0.824 -0.140 -0.727", "Si 1.244 -1.360 -1.808", "O 2.348 1.548 0.065", "O -2.383 0.198 1.683", "H -0.310 1.232 2.335", "H -1.251 1.137 -1.534", "H -1.692 -2.093 0.837", "H 0.057 -1.709 -2.616", "H 1.749 -2.544 -1.080", "H 2.312 -0.788 -2.657", "H 1.653 0.725 -0.421", "H 2.313 2.369 -0.459", "H 1.846 1.719 0.895", "H -3.252 0.108 1.251", "H -2.407 -0.381 2.466"], "intermediate 2": ["O -0.806 1.207 -1.509", "Ge 0.445 0.113 -0.888", "O 1.955 0.742 -0.198", "O 0.229 -1.639 -1.060", "O -0.536 0.076 0.798", "Si -1.774 1.126 1.316", "O 1.456 0.278 -2.702", "O 0.230 -1.736 2.347", "H -0.527 1.714 -2.288", "H 1.889 0.842 0.766", "H 0.727 -2.002 -1.811", "H -1.293 2.514 1.191", "H -2.988 0.887 0.514", "H -1.989 0.756 2.731", "H 2.367 -0.068 -2.712", "H 1.009 -0.095 -3.483", "H -0.231 -0.684 1.460", "H 0.142 -1.490 3.283", "H -0.304 -2.542 2.242"], "saddle 3": ["O -2.010 -0.100 -1.291", "Ge -0.341 -0.272 -0.579", "O 0.597 1.171 -0.988", "O 0.276 -1.649 -1.493", "O 1.943 -0.781 0.811", "Si 3.194 0.331 0.825", "O -3.955 0.592 -0.025", "O -0.838 -0.477 1.103", "H -2.046 0.215 -2.210", "H -3.688 1.152 0.728", "H 1.203 -1.838 -1.272", "H 3.772 0.487 -0.530", "H 4.244 -0.141 1.760", "H 2.621 1.610 1.291", "H -4.389 -0.196 0.353", "H 0.333 1.950 -0.470", "H 2.156 -1.718 0.946", "H -3.033 0.275 -0.606", "H -0.041 -0.611 1.648"], "the products' complex": ["O -1.444 -0.777 0.313", "Ge -0.123 -1.377 1.348", "O 0.508 -0.172 2.472", "O -0.566 -2.705 2.418", "O -0.547 1.212 -1.257", "Si -0.443 2.783 -0.686", "O 1.343 -0.313 -1.937", "O 1.053 -1.857 0.084", "H -2.257 -0.582 0.810", "H 0.718 0.671 2.036", "H -0.907 -3.480 1.940", "H 0.141 2.786 0.677", "H -1.792 3.394 -0.654", "H 0.437 3.495 -1.637", "H -1.010 0.538 -0.688", "H 1.135 -0.782 -2.766", "H 1.284 -0.986 -1.163", "H 1.881 -2.224 0.439", "H 0.587 0.376 -1.749"]}, "run_times": ["search by a learned potential (OrbMol-v2) plus a model of solvation, 2 runs (12 to 19 atoms): 72 to 1,073 s each on 16 vCPUs (AMD EPYC).", "convergence of saddles, with the descents to their ends, by B3LYP-D4 in C-PCM water, in PySCF, 3 runs (19 atoms): 316 to 997 s each on 8 vCPUs (AMD EPYC, Intel Xeon).", "relaxation of the lowest candidates by B3LYP-D4 in C-PCM water, in PySCF, 5 runs (19 atoms): 190 to 373 s each on 8 vCPUs (AMD EPYC, Intel Xeon).", "vibrations by B3LYP-D4 in C-PCM water, in PySCF, 7 runs (19 atoms): 272 to 447 s each on 16 vCPUs (AMD EPYC, Intel Xeon).", "def2-TZVPD single points in PySCF, in four functionals in SMD water, and in ωB97M-V also in C-PCM and a vacuum, 13 runs (3 to 19 atoms): 18 to 460 s each on 4 vCPUs (AMD EPYC).", "relaxation of the lowest candidates by B3LYP-D4 in C-PCM water, in PySCF, 5 runs (3 to 12 atoms): 15 to 307 s each on 4 vCPUs (AMD EPYC, Intel Xeon).", "vibrations by B3LYP-D4 in C-PCM water, in PySCF, 5 runs (3 to 12 atoms): 7 to 275 s each on 4 vCPUs (AMD EPYC).", "search by a learned potential (OrbMol-v2) plus a model of solvation, 4 runs (3 to 9 atoms): 10 to 198 s each on 4 vCPUs (AMD EPYC, Intel Xeon)."]}